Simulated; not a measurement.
{"formula": "SrCa4S5", "space_group": "C2/m", "property": "band gap under pressure", "method": {"name": "r²SCAN, from cells of slightly less and more volume with the shape and atoms relaxed, at 0 K", "program": "dft", "known_error": "In our tests of r²SCAN on nine mostly stiff crystals without moments, the gap's dE/d ln V was on average 1.0 eV from the measured one and its dE/dP 7 meV per GPa, though a soft crystal's error per GPa can be many times that."}, "notes": ["The remaining notes are on the crystal's structure and ground state.", "The gap in r²SCAN is typically 20 to 30% too narrow, by our tests."], "structure": {"cell": {"a": 13.527, "b": 4.077, "c": 9.996, "beta": 119.49}, "sites": [["Sr", "2a", 0, 0, 0], ["Ca", "4i", 0.2001, 0, 0.7967], ["Ca", "4i", 0.4008, 0, 0.5986], ["S", "2c", 0, 0, 0.5], ["S", "4i", 0.203, 0, 0.3069], ["S", "4i", 0.3954, 0, 0.1051]], "relaxed_in": "r²SCAN", "starting_structure": "a calculated one from the Alexandria database"}, "values": {"gap_slope_with_pressure_meV_per_GPa": -37.9, "gap_slope_with_log_volume_eV": 2.24, "least_direct_gap_slope_with_log_volume_eV": 1.36, "hydrostatic_bulk_modulus_GPa": 59.1}, "ground_state": {"method": "r²SCAN", "program": "dft", "energy_above_hull_meV_per_atom": 11, "band_gap_eV": 2.82, "magnetic_order": "none"}, "notes_on_the_results": {"notes": ["With 2% less and more volume (steps of 0.02 in ln V), and the shape and atoms relaxed, the pressure changes by +1.23 and −1.13 GPa, which is a bulk modulus of 59.1 GPa. Each 1% of volume changes a by 0.33%, b by 0.34% and c by 0.33%, and the angles too.", "The r²SCAN gap changes by −46 meV when squeezed and by +43 meV when stretched, so dE/d ln V is 2.24 eV and dE/dP is −37.9 meV per GPa.", "The least direct gap changes by −28 meV when squeezed and by +26 meV when stretched, so its dE/d ln V is 1.36 eV and its dE/dP is −23.1 meV per GPa."]}, "run_times": {"this_property": ["r²SCAN relaxation in a fixed cell, 7 runs (10 atoms, 180 k-points): from 6 s (2 steps) to 15 s (3 steps) on 16 vCPUs (AMD EPYC), summing to 78 s.", "r²SCAN single point with band energies, 3 runs (10 atoms, 48 k-points, bands at 62 k-points): 20 to 22 s each on 4 vCPUs (AMD EPYC), summing to 62 s.", "Together these used 25 vCPU-minutes."]}}